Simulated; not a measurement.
{"formula": "Na3LiP2O7", "space_group": "C222_1", "property": "second-order optical susceptibility", "method": {"name": "r²SCAN perturbation theory to third order, for the electrons at low frequency with the ions held", "program": "The DFT code, with our own scripts for the figures over directions", "known_error": "In our tests on 17 crystals with gaps over 1.5 eV in r²SCAN, a main entry was typically 15% from the one measured with infrared light and at worst 3 times it, in NaNO₂, and small entries were far rougher."}, "notes": ["The response has local fields but no excitons, and keeps r²SCAN's own gap, which is about 5.8 eV on its k-mesh, though a mesh can miss the band edges.", "d is half of χ⁽²⁾, in Voigt's notation with x, y and z along a, b and c. Symmetry, and Kleinman's at low frequency, gives the entries that aren't listed, and all change sign in the inverted crystal.", "A powder's d is Kurtz and Perry's root mean square over orientations, which ignores phase matching. The largest d is a size, without its sign.", "Miller's ratio is the powder's d over the cube of the mean linear susceptibility.", "The remaining notes are on the crystal's structure and ground state.", "The gap in r²SCAN is typically 20 to 30% too narrow, by our tests."], "values": {"powder_d_pm_per_V": 0.09, "largest_d_with_pump_and_harmonic_polarised_alike_pm_per_V": 0.12, "light_polarised_for_that_d": "at θ = 55° from z and φ = 45° from x", "d_pm_per_V": {"d14": -0.1}, "refractive_indices_for_light_polarised": {"along a": 1.523, "along b": 1.518, "along c": 1.527}, "miller_ratio_pm_per_V": 0.038}, "structure": {"cell": {"a": 5.485, "b": 9.108, "c": 12.2}, "sites": [["Na", "4a", 0.1544, 0, 0], ["Na", "8c", 0.1271, 0.3268, 0.8802], ["Li", "4b", 0, 0.0399, 0.25], ["P", "8c", 0.1419, 0.3326, 0.1481], ["O", "4b", 0, 0.4097, 0.25], ["O", "8c", 0.0429, 0.3254, 0.4442], ["O", "8c", 0.147, 0.0621, 0.6276], ["O", "8c", 0.227, 0.1821, 0.1871]], "relaxed_in": "r²SCAN", "starting_structure": "a calculated one from the Materials Project"}, "ground_state": {"method": "r²SCAN", "program": "dft", "energy_above_hull_meV_per_atom": 0, "magnetic_order": "none"}, "run_times": {"this_property": ["r²SCAN DFPT Raman tensors and χ⁽²⁾ with their ground state (26 atoms, 18 k-points, 32-point k-mesh for the density and further k-points of its own for the field's response): 42 s on 16 vCPUs (AMD EPYC)."]}}